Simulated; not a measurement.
{"formula": "BiGeTe3", "space_group": "P2_1/m", "property": "band gap", "method": {"name": "HSE06, without phonons or spin–orbit coupling, but for the values that name the coupling", "program": "dft", "known_error": "In our tests HSE06 closed several narrow gaps, of up to 0.3 eV, and an optical one of 0.75 eV. A zero can also be false where the real crystal has a lower symmetry."}, "notes": ["The calculation keeps the crystal's symmetry, so it could miss a gap that needs orbitals or charges to order, or atoms to pair."], "caution": "The crystal's structure or ground state is in some doubt; see the notes after the results.", "values": {"band_gap_eV": 0.0, "band_gap_with_spin_orbit_eV": 0.0}, "structure": {"cell": {"a": 7.369, "b": 4.069, "c": 10.557, "beta": 86.23}, "sites": [["Bi", "2e", 0.0712, 0.25, 0.1748], ["Ge", "2e", 0.4111, 0.25, 0.7813], ["Te", "2e", 0.1155, 0.25, 0.6409], ["Te", "2e", 0.4034, 0.25, 0.3493], ["Te", "2e", 0.7285, 0.25, 1.0155]], "relaxed_in": "r²SCAN+rVV10", "starting_structure": "a calculated one from the Alexandria database"}, "ground_state": {"method": "r²SCAN+rVV10", "program": "dft", "energy_above_hull_meV_per_atom": 84, "band_gap_eV": 0.0, "band_gap_with_spin_orbit_eV": 0.0, "magnetic_order": "none"}, "notes_on_the_results": {"notes": ["When HSE06 is made self-consistent with spin–orbit coupling, there is still no gap.", "The remaining notes are on the crystal's structure and ground state.", "The crystal's relaxation moved far from the starting structure.", "The crystal lies 84 meV per atom above another structure of this formula, one built by analogy with a form of SnGeTe₃, in space group P-31m."]}, "run_times": {"this_property": ["HSE06 single point with band energies (10 atoms, 70 k-points, bands at 14 k-points): 8.3 min on 16 vCPUs (AMD EPYC).", "r²SCAN+SOC single point with band energies (10 atoms, 96 k-points, with a search for the band edges over many further k-points): 42 s on 16 vCPUs (AMD EPYC).", "HSE06+SOC single point with band energies (10 atoms, 70 k-points, bands at 5 k-points): 1.8 h on 32 vCPUs (AMD EPYC).", "r²SCAN single point (10 atoms, 30 k-points): 9 s on 4 vCPUs (AMD EPYC).", "r²SCAN single point (10 atoms, 294 k-points): 8 s on 16 vCPUs (AMD EPYC).", "r²SCAN single point with band energies (10 atoms, 144 k-points, bands at 209 k-points): 19 s on 16 vCPUs (AMD EPYC).", "Together these used 59 vCPU-hours."]}}